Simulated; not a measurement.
{"formula": "ZrOs", "space_group": "Pm-3m", "property": "optical response and colour of a metal", "method": {"name": "r²SCAN", "program": "dft", "known_error": "In our tests on 21 metals, its reflectance near 633 nm missed the measured one by 4 percentage points in the median, but by 19 to 28 in copper, TiN and AuAl₂, and in an earlier test by 38 in VN."}, "notes": ["The spectrum is that of independent particles, without local fields or spin–orbit coupling. The free electrons' damping isn't calculated, but taken as 0.1 eV. The transitions between bands are smeared by 0.1 eV, and their lifetimes, which would smooth peaks and dips, are left out.", "A reflectance is a flat surface's at normal incidence, and the colour is that of its mirror reflection in daylight. They and ε are means over polarisations. The film is free-standing and has that mean ε, and the sunlight is AM1.5G. The sphere is far smaller than the wavelength, and a value for a range is a mean over photon energy.", "The lowest plasmon is taken as the first energy at which ε₁ rises through zero with an ε₂ under 2, or under 5 if that zero is sharp. The strongest peak of energy loss can lie far higher. Over 8 eV ε₁ often grazes zero, so the plasmon can be many eV wide, and another zero could have counted. Its energy hasn't been tested against measurement."], "values": {"unscreened_plasma_energy_of_free_electrons_eV": 4.82, "lowest_plasmon_eV": 14.0, "interband_onset_eV": null, "reflectance_percent": {"450 nm": 56, "550 nm": 56, "633 nm": 52, "650 nm": 51}, "permittivity_at_633_nm": {"ε1": 23, "ε2": 22}, "interband_ε2": {"0.5 eV": 2.8, "0.75 eV": 8.5, "1 eV": 18, "1.25 eV": 17, "1.5 eV": 16, "2 eV": 23, "3 eV": 25, "5 eV": 15}, "colour_CIELAB": {"L*": 79, "a*": -3, "b*": -1, "C*": 3}, "sunlight_absorbed_by_an_opaque_piece_percent": 47, "daylight_through_a_10_nm_film_percent": 14, "absorption_of_a_small_sphere_in_water_um2_per_um3": {"400 to 700 nm": 7.0, "700 to 1350 nm": 4.0}, "mean_interband_ε2_from_800_to_2500_nm": 13}, "structure": {"cell": {"a": 3.273}, "sites": [["Zr", "1a", 0, 0, 0], ["Os", "1b", 0.5, 0.5, 0.5]], "relaxed_in": "r²SCAN", "starting_structure": "a measured one from the Crystallography Open Database"}, "ground_state": {"method": "r²SCAN", "program": "dft", "energy_above_hull_meV_per_atom": 0, "magnetic_order": "none"}, "notes_on_the_results": {"notes": ["The mean ε₁ first rises through zero at 0.77 eV, but with an ε₂ of 15 that is too damped to count as a plasmon. The lowest zero that is sharp, or has little loss, is the plasmon at 14.00 eV.", "Up to 8 eV, the mean ε₂ of the transitions between bands has a local peak of 31 at 2.4 eV. It is already over 1 at 0.3 eV, the lowest energy that is looked at, so no onset is given. A clear window, in which it stays under 1 just above the plasmon, is looked for only where the plasmon lies under 5 eV.", "Between 0.5 and 5 eV, a small sphere of it in water absorbs with its most prominent peak at 0.73 eV, where its cross-section for each volume is 5.9 μm² per μm³ and ε is −4.8 + 13i. By 5 eV that cross-section has risen further, to 36. The sphere's plasmon needs ε₁ near −3.5 and a small ε₂."]}, "run_times": {"this_property": ["r²SCAN single point with independent-particle optics (2 atoms, 13×13×13 k-mesh, 22 empty bands): 14 s on 4 vCPUs (AMD EPYC)."]}}